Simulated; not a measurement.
{"formula": "CaAl2", "space_group": "Fd-3m", "property": "the elastic constants, and the bulk, shear and Young's moduli, in a hybrid", "method": {"name": "small strains in a hybrid, starting from the crystal as relaxed in B3LYP", "program": "dft", "run_in": "B3LYP", "as_run": ["The DFT code strained the relaxed crystal in B3LYP. Its stresses are corrected for a coarse k-mesh by runs of r²SCAN. r²SCAN has next to no gap there, so that correction is rough. With unscreened exchange a metal's shear constants may be further off."], "in_general": "The crystal is strained slightly along each independent direction, in the hybrid that relaxed it and its own magnetic order. Each cell's atoms are relaxed on a coarse k-mesh, and r²SCAN's change of stress on a fine one corrects for that, except in a magnetic or correlated insulator, or where a strain nearly closes r²SCAN's gap. The moduli are Hill's means at 0 K. The DFT code relaxes the crystal and each strained cell's atoms, and gives the stresses. Our own scripts combine them and fit the constants."}, "caution": "Some of these results are doubtful; see the notes after them.", "structure": {"origin_choice": 2, "cell": {"a": 8.065}, "sites": [["Ca", "8a", 0.125, 0.125, 0.125], ["Al", "16d", 0.5, 0.5, 0.5]], "relaxed_in": "B3LYP", "starting_structure": "a measured one from the Crystallography Open Database"}, "values": {"bulk_modulus_in_GPa": 53, "shear_modulus_in_GPa": 35, "Young's_modulus_in_GPa": 87}, "notes_on_the_results": {"notes": ["The DFT code strained the relaxed crystal in B3LYP. Its stresses are corrected for a coarse k-mesh by runs of r²SCAN. r²SCAN has next to no gap there, so that correction is rough. With unscreened exchange a metal's shear constants may be further off.", "Elastic constants in GPa (atoms relaxed under strains of about 2%): C₁₁ = 105, C₁₂ = 27.4, C₄₄ = 33.4.", "A polycrystal, by Hill's mean: bulk modulus 53.3 GPa, shear modulus 35.5 GPa, Young's modulus 87.1 GPa, Poisson's ratio 0.23.", "With 216 k-points on the coarse mesh in place of 125, the bulk and shear moduli are 52.9 and 28.8 GPa, and single strains' stiffnesses move by up to 26%.", "Held at the hybrid's lattice and not its own, and with its atoms relaxed, r²SCAN gives a bulk modulus of 53.4 GPa and a shear modulus of 41.3 GPa."], "on_the_method": {"caveats": ["With 216 k-points on the coarse mesh in place of 125, the bulk and shear moduli are 52.9 and 28.8 GPa, and single strains' stiffnesses move by up to 26%."]}}, "run_times": {"this_calculation": ["r²SCAN relaxation in a fixed cell for the elastic constants, 3 runs (6 atoms, 12×12×12 k-mesh): from 3 s (1 step) to 19 s (3 steps) on 16 vCPUs, summing to 29 s.", "B3LYP relaxation in a fixed cell for the elastic constants, 2 runs (6 atoms, 5×5×5 k-mesh): 13 s (1 step) and 34 s (2 steps) on 16 vCPUs.", "r²SCAN single point for the elastic constants, 4 runs (6 atoms): from 3 s (5×5×5 k-mesh) to 3 s (6×6×6 k-mesh) on 4 vCPUs (Intel Xeon), summing to 12 s.", "r²SCAN single point for the elastic constants, 2 runs (6 atoms, 12×12×12 k-mesh): 3 to 4 s each on 16 vCPUs (AMD EPYC).", "B3LYP single point for the elastic constants, 2 runs (6 atoms, 6×6×6 k-mesh): 21 to 39 s each on 16 vCPUs (AMD EPYC).", "Together these used 39 vCPU-minutes."]}}